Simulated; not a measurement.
{"series": "added H, on bare 4H-SiC(11-20)", "what_changes": "the coverage", "about": "These values are gathered from the members' own records, and the series may have further members that aren't given here. A pair of members is compared in the methods that have both. The methods disagree on it if two put it in opposite orders, each by more than any stated margin, and it's otherwise too close to tell if one is within that margin. Signs are counted likewise. A percentage is null where the mean size is within the margin. Agreement between methods doesn't show that they're right.", "quantities": [{"quantity": "the mean energy of 1/2 H₂(g) → H(surface), in eV", "methods_and_checks": ["r²SCAN+rVV10, on the lowest structures that a search on learned potentials and DFT's relaxations found. A mean or a change counts from the starting surface. RPBE, rev-vdW-DF2 and HSE06 are single points on the r²SCAN+rVV10 structures and lattice, and of those only rev-vdW-DF2 has dispersion. The cell keeps the untreated lattice, so a modified layer can be strained. Energies have no zero-point, thermal or spin–orbit terms, and none is a barrier. Against measurements, r²SCAN+rVV10 overbound atoms on metals by a mean 12% of their bonds (28% for halogens), where RPBE erred by 5%, and its shifts of levels were off by 38%. Both missed our marks. No binding energy was checked on a semiconductor."], "members": [{"member": "1.9 per nm², or 1 for each (1×1) cell of the unreconstructed face", "note": "The added atoms lie on the surface, and break none of its back bonds.", "r²SCAN+rVV10": -1.27, "RPBE": -1.09, "rev-vdW-DF2": -1.2, "HSE06": -1.27}, {"member": "3.7 per nm², or 2 for each (1×1) cell of the unreconstructed face", "note": "The added atoms lie on the surface, and break none of its back bonds.", "r²SCAN+rVV10": -1.28, "RPBE": -1.1, "rev-vdW-DF2": -1.21, "HSE06": -1.28}, {"member": "7.5 per nm², or 4 for each (1×1) cell of the unreconstructed face", "note": "The added atoms lie on the surface, and break none of its back bonds.", "r²SCAN+rVV10": -1.29, "RPBE": -1.1, "rev-vdW-DF2": -1.21, "HSE06": -1.29}, {"member": "11.2 per nm², or 6 for each (1×1) cell of the unreconstructed face", "note": "The added atoms lie on the surface, and break none of its back bonds.", "r²SCAN+rVV10": -1.3, "RPBE": -1.1, "rev-vdW-DF2": -1.21, "HSE06": -1.3}, {"member": "14.9 per nm², or 8 for each (1×1) cell of the unreconstructed face", "note": "The added atoms lie on the surface, and break none of its back bonds.", "r²SCAN+rVV10": -1.3, "RPBE": -1.11, "rev-vdW-DF2": -1.21, "HSE06": -1.31}, {"member": "18.6 per nm², or 10 for each (1×1) cell of the unreconstructed face", "note": "Back bonds broken in the cell: 3. Added atoms that lie beneath a neighbour: 0. Atoms other than H, N, O, S and halogens that lie over 1.2 Å from the starting places that they best match: 1 Si (up to 5.2 Å; 1 lifted by over 1.5 Å, and at most 2.5). New bonds among the surface's own atoms: 1 Si–Si.", "r²SCAN+rVV10": -1.01, "RPBE": -0.85, "rev-vdW-DF2": -0.94, "HSE06": -1.02}, {"member": "22.4 per nm², or 12 for each (1×1) cell of the unreconstructed face", "note": "Back bonds broken in the cell: 4. Added atoms that lie beneath a neighbour: 0. Atoms other than H, N, O, S and halogens that lie over 1.2 Å from the starting places that they best match: 2 Si (up to 3.4 Å; 2 lifted by over 1.5 Å, and at most 2.1).", "r²SCAN+rVV10": -0.83, "RPBE": -0.67, "rev-vdW-DF2": -0.76, "HSE06": -0.83}, {"member": "29.8 per nm², or 16 for each (1×1) cell of the unreconstructed face", "note": "Back bonds broken in the cell: 12. Added atoms that lie beneath a neighbour: 2. Atoms other than H, N, O, S and halogens that lie over 1.2 Å from the starting places that they best match: 2 C (up to 3.5 Å; 2 lifted by over 1.5 Å, and at most 2.2) and 4 Si (up to 4.4 Å; 4 lifted by over 1.5 Å, and at most 4.0). New bonds among the surface's own atoms: 4 C–Si.", "r²SCAN+rVV10": -0.65, "RPBE": -0.54, "rev-vdW-DF2": -0.6, "HSE06": -0.66}], "agreement": {"margin": 0.03, "all methods": {"on_each_member's_sign": {"agree": 8, "disagree": 0}, "on_each_pair's_order": {"agree": 18, "disagree": 0, "too_close_to_tell": 10}}, "RPBE against r²SCAN+rVV10": {"on_each_member's_sign": {"agree": 8, "disagree": 0}, "on_each_pair's_order": {"agree": 18, "disagree": 0, "too_close_to_tell": 10}, "mean_difference": 0.171, "mean_absolute_difference_as_percent_of_the_mean_size": 15.3, "mean_absolute_difference_in_changes_between_members_as_percent_of_their_mean_size": 11.2}, "rev-vdW-DF2 against r²SCAN+rVV10": {"on_each_member's_sign": {"agree": 8, "disagree": 0}, "on_each_pair's_order": {"agree": 18, "disagree": 0, "too_close_to_tell": 10}, "mean_difference": 0.0738, "mean_absolute_difference_as_percent_of_the_mean_size": 6.6, "mean_absolute_difference_in_changes_between_members_as_percent_of_their_mean_size": 5.3}, "HSE06 against r²SCAN+rVV10": {"on_each_member's_sign": {"agree": 8, "disagree": 0}, "on_each_pair's_order": {"agree": 18, "disagree": 0, "too_close_to_tell": 10}, "mean_difference": -0.00375, "mean_absolute_difference_as_percent_of_the_mean_size": 0.3, "mean_absolute_difference_in_changes_between_members_as_percent_of_their_mean_size": 1.9}}}, {"quantity": "the rise of the vacuum level over the slab's inside, in eV", "methods_and_checks": [{"for": ["1.9 per nm², or 1 for each (1×1) cell of the unreconstructed face", "3.7 per nm², or 2 for each (1×1) cell of the unreconstructed face", "7.5 per nm², or 4 for each (1×1) cell of the unreconstructed face", "11.2 per nm², or 6 for each (1×1) cell of the unreconstructed face", "14.9 per nm², or 8 for each (1×1) cell of the unreconstructed face"], "about": "r²SCAN+rVV10, on the lowest structures that a search on learned potentials and DFT's relaxations found. A mean or a change counts from the starting surface. RPBE, rev-vdW-DF2 and HSE06 are single points on the r²SCAN+rVV10 structures and lattice, and of those only rev-vdW-DF2 has dispersion. The cell keeps the untreated lattice, so a modified layer can be strained. Energies have no zero-point, thermal or spin–orbit terms, and none is a barrier. Against measurements, r²SCAN+rVV10 overbound atoms on metals by a mean 12% of their bonds (28% for halogens), where RPBE erred by 5%, and its shifts of levels were off by 38%. Both missed our marks. No binding energy was checked on a semiconductor."}, {"for": ["18.6 per nm², or 10 for each (1×1) cell of the unreconstructed face", "22.4 per nm², or 12 for each (1×1) cell of the unreconstructed face", "29.8 per nm², or 16 for each (1×1) cell of the unreconstructed face"], "about": "r²SCAN+rVV10, on the lowest structures that a search on learned potentials and DFT's relaxations found. A mean or a change counts from the starting surface. RPBE, rev-vdW-DF2 and HSE06 are single points on the r²SCAN+rVV10 structures and lattice, and of those only rev-vdW-DF2 has dispersion. The cell keeps the untreated lattice, so a modified layer can be strained. Energies have no zero-point, thermal or spin–orbit terms, and none is a barrier. Against measurements, r²SCAN+rVV10 overbound atoms on metals by a mean 12% of their bonds (28% for halogens), where RPBE erred by 5%, and its shifts of levels were off by 38%. Both missed our marks. No binding energy was checked on a semiconductor. A rebuilt layer's shift of levels depends on the structure that its search ended in, which all the methods share. In 76 such layers a second search moved it by a mean 22% (0.24 eV) in r²SCAN+rVV10, and by up to 2 eV, with a change of sign. It moved 78 plain overlayers' shifts by a mean 4%, and seven of those by 0.05 to 0.5 eV."}], "members": [{"member": "1.9 per nm², or 1 for each (1×1) cell of the unreconstructed face", "r²SCAN+rVV10": -0.16, "RPBE": -0.15, "rev-vdW-DF2": -0.16, "HSE06": -0.16}, {"member": "3.7 per nm², or 2 for each (1×1) cell of the unreconstructed face", "r²SCAN+rVV10": -0.31, "RPBE": -0.3, "rev-vdW-DF2": -0.32, "HSE06": -0.31}, {"member": "7.5 per nm², or 4 for each (1×1) cell of the unreconstructed face", "r²SCAN+rVV10": -0.56, "RPBE": -0.52, "rev-vdW-DF2": -0.57, "HSE06": -0.55}, {"member": "11.2 per nm², or 6 for each (1×1) cell of the unreconstructed face", "r²SCAN+rVV10": -0.79, "RPBE": -0.74, "rev-vdW-DF2": -0.81, "HSE06": -0.78}, {"member": "14.9 per nm², or 8 for each (1×1) cell of the unreconstructed face", "r²SCAN+rVV10": -0.95, "RPBE": -0.87, "rev-vdW-DF2": -0.95, "HSE06": -0.91}, {"member": "18.6 per nm², or 10 for each (1×1) cell of the unreconstructed face", "r²SCAN+rVV10": -0.85, "RPBE": -0.77, "rev-vdW-DF2": -0.86, "HSE06": -0.81}, {"member": "22.4 per nm², or 12 for each (1×1) cell of the unreconstructed face", "r²SCAN+rVV10": -0.78, "RPBE": -0.7, "rev-vdW-DF2": -0.8, "HSE06": -0.74}, {"member": "29.8 per nm², or 16 for each (1×1) cell of the unreconstructed face", "r²SCAN+rVV10": -0.63, "RPBE": -0.53, "rev-vdW-DF2": -0.66, "HSE06": -0.59}], "agreement": {"margin": 0.03, "all methods": {"on_each_member's_sign": {"agree": 8, "disagree": 0}, "on_each_pair's_order": {"agree": 25, "disagree": 0, "too_close_to_tell": 3}}, "RPBE against r²SCAN+rVV10": {"on_each_member's_sign": {"agree": 8, "disagree": 0}, "on_each_pair's_order": {"agree": 25, "disagree": 0, "too_close_to_tell": 3}, "mean_difference": 0.0563, "mean_absolute_difference_as_percent_of_the_mean_size": 8.9, "mean_absolute_difference_in_changes_between_members_as_percent_of_their_mean_size": 12.5}, "rev-vdW-DF2 against r²SCAN+rVV10": {"on_each_member's_sign": {"agree": 8, "disagree": 0}, "on_each_pair's_order": {"agree": 27, "disagree": 0, "too_close_to_tell": 1}, "mean_difference": -0.0125, "mean_absolute_difference_as_percent_of_the_mean_size": 2.0, "mean_absolute_difference_in_changes_between_members_as_percent_of_their_mean_size": 3.7}, "HSE06 against r²SCAN+rVV10": {"on_each_member's_sign": {"agree": 8, "disagree": 0}, "on_each_pair's_order": {"agree": 26, "disagree": 0, "too_close_to_tell": 2}, "mean_difference": 0.0225, "mean_absolute_difference_as_percent_of_the_mean_size": 3.6, "mean_absolute_difference_in_changes_between_members_as_percent_of_their_mean_size": 6.6}}}, {"quantity": "the energy to take off SiH(g), in eV", "methods_and_checks": ["r²SCAN+rVV10. Each value is one local removal from the lowest structure that a search found, with ligands from within 5 Å. What stays behind was only relaxed, so a value is an upper bound, and can jump by several eV between members with the atom that was within reach and how well its hole heals. All the methods share those structures, so their agreement doesn't make such a jump a trend in etching. None has been checked against a measurement. RPBE, rev-vdW-DF2 and HSE06 are single points on the r²SCAN+rVV10 structures and lattice, and of those only rev-vdW-DF2 has dispersion. The cell keeps the untreated lattice, so a modified layer can be strained. Energies have no zero-point, thermal or spin–orbit terms, and none is a barrier."], "members": [{"member": "1.9 per nm², or 1 for each (1×1) cell of the unreconstructed face", "note": "Bonds cut: 3 C–Si and 1 Si–H. It had none of its 1 ligand, and took 1 from other atoms.", "r²SCAN+rVV10": 7.47, "RPBE": 5.99, "rev-vdW-DF2": 6.66, "HSE06": 7.25}, {"member": "3.7 per nm², or 2 for each (1×1) cell of the unreconstructed face", "note": "Bonds cut: 3 C–Si and 1 C–H. It had none of its 1 ligand, and took 1 from other atoms.", "r²SCAN+rVV10": 7.45, "RPBE": 6.08, "rev-vdW-DF2": 6.8, "HSE06": 7.26}, {"member": "7.5 per nm², or 4 for each (1×1) cell of the unreconstructed face", "note": "Bonds cut: 3 C–Si and 1 C–H. It had none of its 1 ligand, and took 1 from other atoms.", "r²SCAN+rVV10": 7.33, "RPBE": 5.93, "rev-vdW-DF2": 6.67, "HSE06": 7.13}, {"member": "11.2 per nm², or 6 for each (1×1) cell of the unreconstructed face", "note": "Bonds cut: 3 C–Si and 1 C–H. It had none of its 1 ligand, and took 1 from other atoms.", "r²SCAN+rVV10": 7.37, "RPBE": 5.97, "rev-vdW-DF2": 6.77, "HSE06": 7.05}, {"member": "14.9 per nm², or 8 for each (1×1) cell of the unreconstructed face", "note": "Bonds cut: 3 C–Si. It had 1 of its 1 ligand already.", "r²SCAN+rVV10": 9.56, "RPBE": 8.16, "rev-vdW-DF2": 9.0, "HSE06": 9.32}], "agreement": {"margin": 0.03, "all methods": {"on_each_member's_sign": {"agree": 5, "disagree": 0}, "on_each_pair's_order": {"agree": 5, "disagree": 2, "too_close_to_tell": 3}}, "RPBE against r²SCAN+rVV10": {"on_each_member's_sign": {"agree": 5, "disagree": 0}, "on_each_pair's_order": {"agree": 8, "disagree": 0, "too_close_to_tell": 2}, "mean_difference": -1.41, "mean_absolute_difference_as_percent_of_the_mean_size": 18.0, "mean_absolute_difference_in_changes_between_members_as_percent_of_their_mean_size": 4.8}, "rev-vdW-DF2 against r²SCAN+rVV10": {"on_each_member's_sign": {"agree": 5, "disagree": 0}, "on_each_pair's_order": {"agree": 6, "disagree": 1, "too_close_to_tell": 3}, "mean_difference": -0.656, "mean_absolute_difference_as_percent_of_the_mean_size": 8.4, "mean_absolute_difference_in_changes_between_members_as_percent_of_their_mean_size": 12.3}, "HSE06 against r²SCAN+rVV10": {"on_each_member's_sign": {"agree": 5, "disagree": 0}, "on_each_pair's_order": {"agree": 8, "disagree": 1, "too_close_to_tell": 1}, "mean_difference": -0.234, "mean_absolute_difference_as_percent_of_the_mean_size": 3.0, "mean_absolute_difference_in_changes_between_members_as_percent_of_their_mean_size": 6.6}}}, {"quantity": "the energy to take off SiH₄(g), in eV", "methods_and_checks": ["r²SCAN+rVV10. Each value is one local removal from the lowest structure that a search found, with ligands from within 5 Å. What stays behind was only relaxed, so a value is an upper bound, and can jump by several eV between members with the atom that was within reach and how well its hole heals. All the methods share those structures, so their agreement doesn't make such a jump a trend in etching. None has been checked against a measurement. RPBE, rev-vdW-DF2 and HSE06 are single points on the r²SCAN+rVV10 structures and lattice, and of those only rev-vdW-DF2 has dispersion. The cell keeps the untreated lattice, so a modified layer can be strained. Energies have no zero-point, thermal or spin–orbit terms, and none is a barrier."], "members": [{"member": "7.5 per nm², or 4 for each (1×1) cell of the unreconstructed face", "note": "Bonds cut: 3 C–Si, 2 C–H and 1 Si–H. It had 1 of its 4 ligands, and took 3 from other atoms.", "r²SCAN+rVV10": 7.55, "RPBE": 5.96, "rev-vdW-DF2": 6.85, "HSE06": 7.39}, {"member": "11.2 per nm², or 6 for each (1×1) cell of the unreconstructed face", "note": "Bonds cut: 3 C–Si, 2 C–H and 1 Si–H. It had 1 of its 4 ligands, and took 3 from other atoms.", "r²SCAN+rVV10": 7.76, "RPBE": 6.27, "rev-vdW-DF2": 7.23, "HSE06": 7.61}, {"member": "14.9 per nm², or 8 for each (1×1) cell of the unreconstructed face", "note": "Bonds cut: 3 C–Si and 3 C–H. It had 1 of its 4 ligands, and took 3 from other atoms.", "r²SCAN+rVV10": 7.78, "RPBE": 6.11, "rev-vdW-DF2": 7.1, "HSE06": 7.6}, {"member": "18.6 per nm², or 10 for each (1×1) cell of the unreconstructed face", "note": "Bonds cut: 1 C–H and 1 Si–Si. It had 3 of its 4 ligands, and took 1 from other atoms.", "r²SCAN+rVV10": 3.15, "RPBE": 2.52, "rev-vdW-DF2": 3.12, "HSE06": 3.06}, {"member": "22.4 per nm², or 12 for each (1×1) cell of the unreconstructed face", "note": "Bonds cut: 1 C–H and 1 C–Si. It had 3 of its 4 ligands, and took 1 from other atoms.", "r²SCAN+rVV10": 4.01, "RPBE": 3.25, "rev-vdW-DF2": 4.04, "HSE06": 3.84}, {"member": "29.8 per nm², or 16 for each (1×1) cell of the unreconstructed face", "note": "Bonds cut: 1 C–Si and 1 Si–H. It had 3 of its 4 ligands, and took 1 from other atoms.", "r²SCAN+rVV10": 2.41, "RPBE": 1.77, "rev-vdW-DF2": 2.24, "HSE06": 2.23}], "agreement": {"margin": 0.03, "all methods": {"on_each_member's_sign": {"agree": 6, "disagree": 0}, "on_each_pair's_order": {"agree": 14, "disagree": 0, "too_close_to_tell": 1}}, "RPBE against r²SCAN+rVV10": {"on_each_member's_sign": {"agree": 6, "disagree": 0}, "on_each_pair's_order": {"agree": 14, "disagree": 0, "too_close_to_tell": 1}, "mean_difference": -1.13, "mean_absolute_difference_as_percent_of_the_mean_size": 20.8, "mean_absolute_difference_in_changes_between_members_as_percent_of_their_mean_size": 19.9}, "rev-vdW-DF2 against r²SCAN+rVV10": {"on_each_member's_sign": {"agree": 6, "disagree": 0}, "on_each_pair's_order": {"agree": 14, "disagree": 0, "too_close_to_tell": 1}, "mean_difference": -0.347, "mean_absolute_difference_as_percent_of_the_mean_size": 6.6, "mean_absolute_difference_in_changes_between_members_as_percent_of_their_mean_size": 13.5}, "HSE06 against r²SCAN+rVV10": {"on_each_member's_sign": {"agree": 6, "disagree": 0}, "on_each_pair's_order": {"agree": 14, "disagree": 0, "too_close_to_tell": 1}, "mean_difference": -0.155, "mean_absolute_difference_as_percent_of_the_mean_size": 2.8, "mean_absolute_difference_in_changes_between_members_as_percent_of_their_mean_size": 1.2}}}, {"quantity": "the energy to take off CH₄(g), in eV", "methods_and_checks": ["r²SCAN+rVV10. Each value is one local removal from the lowest structure that a search found, with ligands from within 5 Å. What stays behind was only relaxed, so a value is an upper bound, and can jump by several eV between members with the atom that was within reach and how well its hole heals. All the methods share those structures, so their agreement doesn't make such a jump a trend in etching. None has been checked against a measurement. RPBE, rev-vdW-DF2 and HSE06 are single points on the r²SCAN+rVV10 structures and lattice, and of those only rev-vdW-DF2 has dispersion. The cell keeps the untreated lattice, so a modified layer can be strained. Energies have no zero-point, thermal or spin–orbit terms, and none is a barrier."], "members": [{"member": "7.5 per nm², or 4 for each (1×1) cell of the unreconstructed face", "note": "Bonds cut: 3 C–Si, 1 C–H and 2 Si–H. It had 1 of its 4 ligands, and took 3 from other atoms.", "r²SCAN+rVV10": 4.88, "RPBE": 3.48, "rev-vdW-DF2": 4.36, "HSE06": 4.67}, {"member": "11.2 per nm², or 6 for each (1×1) cell of the unreconstructed face", "note": "Bonds cut: 3 C–Si, 2 Si–H and 1 C–H. It had 1 of its 4 ligands, and took 3 from other atoms.", "r²SCAN+rVV10": 4.76, "RPBE": 3.36, "rev-vdW-DF2": 4.26, "HSE06": 4.54}, {"member": "14.9 per nm², or 8 for each (1×1) cell of the unreconstructed face", "note": "Bonds cut: 3 C–Si and 3 Si–H. It had 1 of its 4 ligands, and took 3 from other atoms.", "r²SCAN+rVV10": 5.06, "RPBE": 3.68, "rev-vdW-DF2": 4.67, "HSE06": 4.8}, {"member": "18.6 per nm², or 10 for each (1×1) cell of the unreconstructed face", "note": "Bonds cut: 2 C–H and 2 C–Si. It had 2 of its 4 ligands, and took 2 from other atoms.", "r²SCAN+rVV10": 3.68, "RPBE": 2.24, "rev-vdW-DF2": 3.15, "HSE06": 3.32}, {"member": "22.4 per nm², or 12 for each (1×1) cell of the unreconstructed face", "note": "Bonds cut: 3 C–Si, 1 C–H and 2 Si–H. It had 1 of its 4 ligands, and took 3 from other atoms.", "r²SCAN+rVV10": 3.19, "RPBE": 2.21, "rev-vdW-DF2": 2.93, "HSE06": 2.94}, {"member": "29.8 per nm², or 16 for each (1×1) cell of the unreconstructed face", "note": "Bonds cut: 2 Si–H and 2 C–Si. It had 2 of its 4 ligands, and took 2 from other atoms.", "r²SCAN+rVV10": 2.31, "RPBE": 1.63, "rev-vdW-DF2": 2.04, "HSE06": 2.06}], "agreement": {"margin": 0.03, "all methods": {"on_each_member's_sign": {"agree": 6, "disagree": 0}, "on_each_pair's_order": {"agree": 14, "disagree": 0, "too_close_to_tell": 1}}, "RPBE against r²SCAN+rVV10": {"on_each_member's_sign": {"agree": 6, "disagree": 0}, "on_each_pair's_order": {"agree": 14, "disagree": 0, "too_close_to_tell": 1}, "mean_difference": -1.21, "mean_absolute_difference_as_percent_of_the_mean_size": 30.5, "mean_absolute_difference_in_changes_between_members_as_percent_of_their_mean_size": 25.5}, "rev-vdW-DF2 against r²SCAN+rVV10": {"on_each_member's_sign": {"agree": 6, "disagree": 0}, "on_each_pair's_order": {"agree": 15, "disagree": 0}, "mean_difference": -0.412, "mean_absolute_difference_as_percent_of_the_mean_size": 10.3, "mean_absolute_difference_in_changes_between_members_as_percent_of_their_mean_size": 11.1}, "HSE06 against r²SCAN+rVV10": {"on_each_member's_sign": {"agree": 6, "disagree": 0}, "on_each_pair's_order": {"agree": 15, "disagree": 0}, "mean_difference": -0.258, "mean_absolute_difference_as_percent_of_the_mean_size": 6.5, "mean_absolute_difference_in_changes_between_members_as_percent_of_their_mean_size": 4.4}}}, {"quantity": "the energy to take off SiH₃(g), in eV", "methods_and_checks": ["r²SCAN+rVV10. Each value is one local removal from the lowest structure that a search found, with ligands from within 5 Å. What stays behind was only relaxed, so a value is an upper bound, and can jump by several eV between members with the atom that was within reach and how well its hole heals. All the methods share those structures, so their agreement doesn't make such a jump a trend in etching. None has been checked against a measurement. RPBE, rev-vdW-DF2 and HSE06 are single points on the r²SCAN+rVV10 structures and lattice, and of those only rev-vdW-DF2 has dispersion. The cell keeps the untreated lattice, so a modified layer can be strained. Energies have no zero-point, thermal or spin–orbit terms, and none is a barrier."], "members": [{"member": "18.6 per nm², or 10 for each (1×1) cell of the unreconstructed face", "note": "Bonds cut: 1 Si–Si. It had 3 of its 3 ligands already.", "r²SCAN+rVV10": 3.0, "RPBE": 2.47, "rev-vdW-DF2": 3.05, "HSE06": 2.86}, {"member": "22.4 per nm², or 12 for each (1×1) cell of the unreconstructed face", "note": "Bonds cut: 1 C–Si. It had 3 of its 3 ligands already.", "r²SCAN+rVV10": 3.41, "RPBE": 2.72, "rev-vdW-DF2": 3.49, "HSE06": 3.26}, {"member": "29.8 per nm², or 16 for each (1×1) cell of the unreconstructed face", "note": "Bonds cut: 1 C–Si. It had 3 of its 3 ligands already.", "r²SCAN+rVV10": 3.75, "RPBE": 3.38, "rev-vdW-DF2": 3.87, "HSE06": 3.71}], "agreement": {"margin": 0.03, "all methods": {"on_each_member's_sign": {"agree": 3, "disagree": 0}, "on_each_pair's_order": {"agree": 3, "disagree": 0}}, "RPBE against r²SCAN+rVV10": {"on_each_member's_sign": {"agree": 3, "disagree": 0}, "on_each_pair's_order": {"agree": 3, "disagree": 0}, "mean_difference": -0.53, "mean_absolute_difference_as_percent_of_the_mean_size": 15.6, "mean_absolute_difference_in_changes_between_members_as_percent_of_their_mean_size": 42.7}, "rev-vdW-DF2 against r²SCAN+rVV10": {"on_each_member's_sign": {"agree": 3, "disagree": 0}, "on_each_pair's_order": {"agree": 3, "disagree": 0}, "mean_difference": 0.0833, "mean_absolute_difference_as_percent_of_the_mean_size": 2.5, "mean_absolute_difference_in_changes_between_members_as_percent_of_their_mean_size": 9.3}, "HSE06 against r²SCAN+rVV10": {"on_each_member's_sign": {"agree": 3, "disagree": 0}, "on_each_pair's_order": {"agree": 3, "disagree": 0}, "mean_difference": -0.11, "mean_absolute_difference_as_percent_of_the_mean_size": 3.2, "mean_absolute_difference_in_changes_between_members_as_percent_of_their_mean_size": 14.7}}}]}